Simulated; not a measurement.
{"formula": "CsCdVCl6", "space_group": "C2", "property": "relaxed structure and formation energy", "method": {"name": "r²SCAN+U+rVV10 (U = 1 eV on V)", "program": "dft", "known_error": "On oxides and halides with a U in our tests, it missed measured formation enthalpies by 0.03 eV per atom and volumes by 2% on average. Its competing phases and elements may have used any of our builds. Put on one zero, their energies agreed within 0.13 meV per atom in nine of ten, but about one magnetic run in fifty ended in another state."}, "notes": ["A learned potential took the relaxation's first steps, and DFT finished it. No distortion of lower symmetry was looked for, except any that an order of spins or orbitals brings, so the crystal may be unstable against one.", "The hull is built from a list of measured and predicted phases of these elements, in the same method. Most of those were relaxed by a learned potential and then loosely by DFT, which in a few left the potential's cell as it was.", "The energies of the metals with a U, and of O₂, F₂ and Cl₂, each have a shift that is fitted to measured formation enthalpies.", "A label such as Cl1 counts that element's sites, in the structure's order.", "The crystal's structure is within 0.1 Å of space group P312.", "The formation energy is relative to bcc Cs, hcp Cd, V's fitted energy and Cl₂'s fitted energy.", "Our list of phases has no other structure of this formula, so none was compared.", "Its gap is called direct or indirect in the zone of the magnetic cell, which is twice as large as the crystal's primitive cell and folds its bands.", "In our tests on five chlorides and bromides, the gap in r²SCAN with a U was up to 1.5 eV too narrow.", "r²SCAN+U+rVV10 can choose the wrong magnetic order, or give one to a crystal that really has none.", "With a U, an order of the d orbitals can distort a crystal far more than it really does."], "caution": "Some of these results are doubtful; see the notes after them.", "values": {"formation_energy_eV_per_atom": -1.631, "energy_above_hull_meV_per_atom": 46, "band_gap_eV": 1.62, "gap_is_direct": true, "least_direct_gap_eV": 1.62, "density_g_per_cm3": 2.98, "volume_Å3_per_atom": 31.5, "magnetic_order": "antiferromagnetic", "kind_of_order_is_decided_in_this_method": true, "net_moment_μB_per_formula_unit": 0.0, "dimensions_of_bonding": 3, "is_polar": false, "nearest_neighbours_Å": {"V–Cl": 2.39, "Cd–Cl": 2.61, "Cs–Cl": 3.41}, "neighbours": {"Cs": "6 Cl (2 at 3.41, 2 at 3.42 and 2 at 3.43 Å)", "Cd": "6 Cl (4 at 2.61 and 2 at 2.63 Å) [CdCl₆ octahedron, angles 78 to 97°]", "V": "6 Cl (2 at 2.39 and 4 at 2.41 Å) [VCl₆ octahedron, angles 86 to 96°]", "Cl1": "1 V at 2.41 Å, 1 Cd at 2.61 Å (V–Cl–Cd 98°) and 1 Cs at 3.42 Å", "Cl2": "1 V at 2.39 Å, 1 Cd at 2.63 Å (V–Cl–Cd 97°) and 1 Cs at 3.43 Å", "Cl3": "1 V at 2.41 Å, 1 Cd at 2.61 Å (V–Cl–Cd 97°) and 1 Cs at 3.41 Å"}, "shortest_distances_of_other_pairs_Å": {"Cd–V": 3.77}, "lowest_mixture_of_other_formulas": [{"formula": "Cs3V2Cl9", "space_group": "P6_3/mmc", "share_of_atoms": 0.518, "formation_energy_eV_per_atom": -1.935, "structure_is_from": "the Materials Project"}, {"formula": "CdCl2", "space_group": "R-3m", "share_of_atoms": 0.333, "formation_energy_eV_per_atom": -1.354, "structure_is_from": "the Materials Project"}, {"formula": "VCl3", "space_group": "P-1", "share_of_atoms": 0.148, "formation_energy_eV_per_atom": -1.498, "structure_is_from": "the Materials Project"}], "energy_above_that_mixture_meV_per_atom": 46}, "structure": {"cell": {"a": 6.522, "b": 11.346, "c": 7.663, "beta": 90.17}, "sites": [["Cs", "2a", 0, 0, 0], ["Cd", "2b", 0, 0.3334, 0.5], ["V", "2b", 0, 0.6668, 0.5], ["Cl", "4c", 0.1238, 0.5121, 0.6876], ["Cl", "4c", 0.1635, 0.8075, 0.6851], ["Cl", "4c", 0.2003, 0.176, 0.682]], "relaxed_in": "r²SCAN+U+rVV10 (U = 1 eV on V)", "before_relaxation": {"source": "a calculated one from the Alexandria database", "space_group": "P312", "cell": {"a": 6.683, "c": 7.703}, "sites": [["Cs", "1a", 0, 0, 0], ["Cd", "1d", "1/3", "2/3", 0.5], ["V", "1f", "2/3", "1/3", 0.5], ["Cl", "6l", 0.3894, 0.0301, 0.3173]]}}, "notes_on_the_results": {"notes": ["The lowest orders that were compared lie within 1 meV per magnetic atom of each other, so in this method the crystal would order only below about 10 K, if at all, unless other pairs of spins couple more strongly.", "The crystal's relaxation began in space group P312 with 9 atoms in the primitive cell, and didn't keep that symmetry.", "Through its 6 Cl, Cd shares edges with 3 V. Through its 6 Cl, V shares edges with 3 Cd. That count leaves out Cs.", "Occupations of the d shells' natural orbitals, out of 1 for each spin, with U = 1 eV on V: V, majority 0.99 × 2, 0.29, 0.28, 0.13 and minority 0.23 × 2, 0.09, 0.06 × 2.", "The electrons with a U may settle in several states, and this is the lowest that a search found in this cell. The orbitals with a U have less symmetry than the starting structure, and the atoms were free to follow."]}, "run_times": {"relaxation_and_ground_state": ["The learned potential PET-OMat, first guess at the structure, which DFT may not use (9 atoms): 12 s on 4 vCPUs (AMD EPYC).", "r²SCAN+U+rVV10 single point (9 atoms, 48 k-points, spin-polarised): 21 s on 4 vCPUs (AMD EPYC).", "r²SCAN+U+rVV10 search for the lowest filling of the orbitals, 3 runs (spin-polarised, light settings): from 53 s (18 atoms, 9 k-points) to 2.9 min (9 atoms, 12 k-points) on 4 vCPUs (Intel Xeon), summing to 6.3 min.", "r²SCAN+U+rVV10 single point, 14 runs: from 10 s (9 atoms, 32 k-points, spin-polarised) to 68 s (9 atoms, 48 k-points, spin-polarised) on 4 vCPUs, summing to 7.3 min.", "r²SCAN+U+rVV10 single point, 6 runs (18 atoms, spin-polarised): from 6 s (18 k-points, light settings) to 21 s (72 k-points) on 16 vCPUs, summing to 77 s.", "r²SCAN+U+rVV10 relaxation, 4 runs (9 atoms, spin-polarised): from 15 s (36 k-points, 6 steps) to 28 s (144 k-points, 2 steps) on 16 vCPUs, summing to 84 s.", "r²SCAN+U+rVV10 single point with band energies, 2 runs (18 atoms, 72 k-points, spin-polarised): 14 s (bands at 5 k-points) and 52 s (bands at 47 k-points) on 16 vCPUs.", "Together these used 2.0 vCPU-hours."]}}